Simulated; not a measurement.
{"formula": "La5AuGe3", "space_group": "P-62m", "property": "electric field gradients and quadrupole couplings", "method": {"name": "r²SCAN", "program": "dft", "known_error": "These runs use the DFT code's usual PAW data, as the ground state did."}, "notes": ["The gradients are for atoms at rest. Vzz is the tensor's principal value of largest size. A coupling is the size of eQVzz/h, for the isotope's tabulated quadrupole moment Q (Stone, IAEA, INDC(NDS)-0833, 2021). A site's number counts its element's sites in the structure's order.", "Spin–orbit coupling is left out, which can move the gradients at and beside Au. In our tests it moved some heavy elements' by next to nothing, and Bi's in Bi₂Se₃ by over half.", "The gradients are those of the magnetic state, whose order, uneven filling of the orbitals or slight distortion can give a site a gradient or an asymmetry that the structure's symmetry forbids. Where it makes a site's atoms differ, the largest is given. An NQR line leaves out the hyperfine field of that order, which would split it.", "The remaining notes are on the crystal's structure and ground state.", "r²SCAN can give a metal moments that are too large, or that the real one lacks, and can choose the wrong order."], "caution": "Some of these results are doubtful; see the notes after them.", "values": {"sites": {"La1": {"Vzz_1e21_V_per_m2": -5.34, "asymmetry": 0.95, "isotope": "139La", "quadrupole_coupling_size_MHz": 26.6, "highest_NQR_line_MHz": 5.15}, "La2": {"Vzz_1e21_V_per_m2": -3.27, "asymmetry": 0.19, "isotope": "139La", "quadrupole_coupling_size_MHz": 16.3, "highest_NQR_line_MHz": 3.48}, "La3": {"Vzz_1e21_V_per_m2": 9.9, "asymmetry": 0.0, "isotope": "139La", "quadrupole_coupling_size_MHz": 49.3, "highest_NQR_line_MHz": 10.6}, "Au": {"Vzz_1e21_V_per_m2": -5.53, "asymmetry": 0.0, "Vzz_axis": "along c (towards a neighbouring Au)", "isotope": "197Au", "quadrupole_coupling_size_MHz": 73.2, "highest_NQR_line_MHz": 36.6}, "Ge1": {"Vzz_1e21_V_per_m2": 4.71, "asymmetry": 0.71, "isotope": "73Ge", "quadrupole_coupling_size_MHz": 22.3, "highest_NQR_line_MHz": 3.57}, "Ge2": {"Vzz_1e21_V_per_m2": 4.44, "asymmetry": 0.3, "isotope": "73Ge", "quadrupole_coupling_size_MHz": 21.0, "highest_NQR_line_MHz": 3.48}}}, "structure": {"cell": {"a": 9.293, "c": 6.85}, "sites": [["La", "3f", 0.2648, 0, 0], ["La", "3g", 0.7103, 0, 0.5], ["La", "4h", "1/3", "2/3", 0.2314], ["Au", "2e", 0, 0, 0.2804], ["Ge", "3f", 0.6144, 0, 0], ["Ge", "3g", 0.3733, 0, 0.5]], "relaxed_in": "r²SCAN", "starting_structure": "a guess, made by putting other elements into a known structure and scaling its cell"}, "ground_state": {"method": "r²SCAN", "program": "dft", "energy_above_hull_meV_per_atom": 119, "magnetic_order": "ferromagnetic"}, "notes_on_the_results": {"notes": ["At Au, a coarser mesh of k-points changes the gradient by 9%.", "By Löwdin's projections in the DFT code, Au's d orbitals hold 9.63 electrons, and dxy + dx²−y² − (dxz + dyz)/2 − dz² is 0.00, with z along the axis of Vzz. These counts move charge from anions to cations, so they compare only between sites with like neighbours, and to about 0.03 electron. A positive imbalance makes Vzz more positive, but uneven p orbitals, which aren't counted, often outweigh it.", "The gradient at Au is less sure than the known error says. Those of linear gold(I) were 11 to 38% too small, and those of square-planar gold(III) up to 1.9 mm/s off, most of all where the measured one is near zero.", "At La1, La2, La3, Ge1 and Ge2, a coarser mesh of k-points may change the gradient by up to a quarter, or by 0.04 × 10²¹ V/m² where it is small.", "Where the asymmetry is near 1, Vzz's sign and axis say little.", "The remaining notes are on the crystal's structure and ground state.", "The crystal's relaxation began in space group P6_3/mcm with 18 atoms in the primitive cell, and didn't keep that symmetry."]}, "run_times": {"this_property": ["r²SCAN single point with electric field gradients (36 atoms, 144 k-points, spin-polarised): 8.8 min on 16 vCPUs (Intel Xeon).", "r²SCAN single point with electric field gradients on a coarser k-mesh as a check (36 atoms, 75 k-points, spin-polarised): 2.1 min on 16 vCPUs (Intel Xeon).", "r²SCAN single point (36 atoms, 144 k-points, spin-polarised): 9.7 min on 16 vCPUs (Intel Xeon).", "Together these used 5.5 vCPU-hours."]}}